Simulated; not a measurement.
{"formula": "Th3Au3Pb4", "space_group": "I-43d", "property": "vacancy", "of": {"defect": "Pb vacancy", "ends_as": "Au on Pb's site beside a vacancy of Au", "charge": 0}, "method": {"name": "r²SCAN supercell, relaxed in a fixed cell", "program": "dft", "known_error": "In 25 pure metals the vacancy's energy was 0.3 eV from the measured one on average and up to 1.1 eV off; no alloy or metallic compound was checked, and of magnetic compounds only two oxides, whose O vacancies were 0.3 and 0.9 eV too high."}, "notes": ["It is in a supercell of 60 atoms that repeats every 10.2 Å.", "Its cell was run without spin, so no moment was looked for.", "In the compound the chemical potential of Pb is at most its element's, and wherever it is lower, the vacancy costs less by as much.", "The values leave out spin–orbit coupling."], "caution": "The crystal's structure or ground state is in some doubt; see the notes after the results.", "values": {"formation_energy_with_its_atom_put_in_its_element_eV": 1.58, "the_same_with_no_atom_moved_eV": 1.89, "element_as": "fcc Pb (space group Fm-3m)", "change_of_net_moment_muB": null}, "structure": {"cell": {"a": 10.202}, "sites": [["Th", "12a", 0.375, 0, 0.25], ["Au", "12b", 0.875, 0, 0.25], ["Pb", "16c", 0.0926, 0.0926, 0.0926]], "relaxed_in": "r²SCAN", "starting_structure": "a calculated one from the Alexandria database"}, "ground_state": {"method": "r²SCAN", "program": "dft", "energy_above_hull_meV_per_atom": 0, "magnetic_order": "none"}, "notes_on_the_results": {"notes": ["Relaxing moves the nearest atoms: 3 Au by 0.06 to 2.41 Å inwards; 3 Th by between 0.10 Å inwards and 0.03 Å outwards. One Au atom moves into the empty site and leaves its own, so the defect is an antisite beside a vacancy of Au. The distances that shorten by 0.4 Å or more, to under 3.6 Å, are 2 Au–Au from 4.77 to 2.91 Å.", "A learned potential (PET-OMat) gave DFT its first guess. It also pushed the atoms around this vacancy to look for other minima, and the lowest that it reached in that way led DFT to the form that counts. Such a search can miss a still lower one. Also relaxed: the same site from its first guess, 0.20 eV higher (its largest move is Au's 0.09 Å). That comparison is only on the relaxation's coarser k-points.", "The remaining notes are on the crystal's structure and ground state.", "Spin–orbit coupling takes the ground state's density of states at the Fermi level from 0.79 to 0.53 per eV per atom. So large a change may come from a sharp peak, and is then unreliable."]}, "run_times": {"this_property": ["The learned potential PET-OMat, relaxations of a supercell with a vacancy (59 atoms, 1 defect position): 33 s on 16 vCPUs (Intel Xeon).", "r²SCAN relaxation in a fixed cell, 3 runs (9 k-points): from 1.9 min (60 atoms, 5 steps) to 2.9 min (59 atoms, 4 steps) on 16 vCPUs (Intel Xeon), summing to 7.2 min.", "r²SCAN single point, 3 runs: from 59 s (59 atoms, 9 k-points) to 14 min (59 atoms, 100 k-points) on 16 vCPUs (Intel Xeon), summing to 16 min.", "r²SCAN single point (20 atoms, 3×3×3 k-mesh): 14 s on 4 vCPUs (Intel Xeon).", "Together these used 6.4 vCPU-hours.", "Its runs, timed or not, include those on the perfect crystal, but not any shared ones behind its element's energy."]}}